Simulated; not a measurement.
{"formula": "PaI2Br", "space_group": "Imm2", "property": "magnetic ground state among collinear orders", "method": {"name": "r²SCAN+rVV10", "program": "dft", "known_error": "On compounds of Ce, Yb and the actinides in our tests, it told rightly whether a magnet has a net moment or is an antiferromagnet in 29 of 41, and gave moments to 30 of 43 that have no magnetic order. Its competing phases and elements may have used any of our builds. Put on one zero, their energies agreed within 0.13 meV per atom in nine of ten, but about one magnetic run in fifty ended in another state."}, "notes": ["The moments are spins alone, and a site's is that within a sphere whose radius is about 0.4 of its atom's shortest bond.", "The values with spin–orbit coupling rest on a further run, with no atom moved and the spins started along c. All the others leave it out.", "Few compounds of Pa have been made, so a missing competing phase is likelier than usual.", "A partly filled 5f shell has several states in r²SCAN, and a calculation can end in one that is up to 0.1 eV per atom above the lowest, with another gap and another ranking of the magnetic orders.", "The moments on protactinium are the spins alone, without the orbital moment, which opposes the spin and is usually as large or larger. The real moments on protactinium, and their order, may be quite different, or they may vanish.", "r²SCAN puts the filled 5f levels of protactinium too high and the empty ones too low, so the real gap may be much wider than r²SCAN's, as it was by 1.5 to 2 eV in our tests of three dioxides.", "The ground state's two gaps alone don't show whether spin–orbit coupling has inverted the bands.", "With spin–orbit coupling a gap in r²SCAN+rVV10 is usually too narrow, unless the bands are inverted, so it needn't be nearer the real one than the gap without."], "caution": "Some of these results are doubtful; see the notes after them.", "structure": {"cell": {"a": 3.914, "b": 11.015, "c": 6.959}, "sites": [["Pa", "2a", 0, 0, 0], ["I", "4d", 0, 0.3144, 0.3083], ["Br", "2b", 0, 0.5, 0.8109]], "relaxed_in": "r²SCAN+rVV10", "starting_structure": "a calculated one from the Alexandria database"}, "values": {"magnetic_order": "antiferromagnetic", "kind_of_order_is_decided_in_this_method": true, "net_moment_μB_per_formula_unit": 0.0, "site_moments_μB": {"Pa": [1.53, -1.53]}, "with_spin_orbit": {"sizes_of_spin_moments_μB": {"Pa": 1.45}}, "without_it_on_the_same_k_points": {"sizes_of_spin_moments_μB": {"Pa": 1.53}}, "list_of_orders": [{"order": "the ground state's order (spins opposed in none of the Pa–Pa pairs at 3.92 Å, all at 6.81 Å and none at 6.96 Å)", "energy_meV_per_magnetic_atom": -6.8}, {"order": "spins opposed in none of the Pa–Pa pairs at 3.92 Å, 3/4 at 6.81 Å and half at 6.96 Å", "energy_meV_per_magnetic_atom": -5.1}, {"order": "spins opposed in none of the Pa–Pa pairs at 3.92 Å, half at 6.81 Å and all at 6.96 Å", "energy_meV_per_magnetic_atom": -4.0}, {"order": "spins opposed in none of the Pa–Pa pairs at 3.92 Å, 1/4 at 6.81 Å and half at 6.96 Å", "energy_meV_per_magnetic_atom": -1.9}, {"order": "parallel spins", "energy_meV_per_magnetic_atom": 0}]}, "ground_state": {"method": "r²SCAN+rVV10", "program": "dft", "energy_above_hull_meV_per_atom": 37}, "notes_on_the_results": {"notes": ["By their coarse meshes of k-points, the list's energies can be several meV off.", "Spins are parallel out to 3.91 Å, and opposed in all of the Pa–Pa pairs at 6.80 Å and in none at 6.96 Å. The spins form alternating (010) layers, 5.5 Å apart. The pairs that I bridges at over 140° are Pa–I–Pa at 6.80 Å (141°), all opposed.", "This is the lowest state found from 12 collinear starts. The list's distances and energies, per Pa, are from rougher runs with fewer k-points, on the structure relaxed from parallel spins. With the two compared states relaxed and with the full k-points, this state lies 6.5 meV per Pa below parallel spins. The list leaves out further states, from +174 up."]}}